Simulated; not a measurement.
{"formula": "Fe3Ni2Pd", "space_group": "Cmmm", "property": "Bader charges", "method": {"name": "r²SCAN, with Bader's analysis of the density", "program": "our DFT code", "known_error": "In our tests on over 100 crystals, our DFT code's and VASP's mean charges of an element differed by 0.01 e in the median, and by about 0.3 e at most, in perchlorates, where our DFT code's match a calculation with all the electrons."}, "notes": ["Sites are numbered by element in the order of the structure's list, and are given only where an element's atoms differ by 0.05 e or more.", "A Bader charge is not an oxidation state: in a salt it's usually smaller, and in an alloy it also counts how the atoms share the space.", "Our own script averages the atoms' charges, and gives any maximum of the density on a bond between two like atoms of a non-metal or metalloid to those atoms.", "Electrons between the atoms, as in an electride, count as an atom's unless the density has a maximum there.", "The remaining notes are on the crystal's structure and ground state.", "r²SCAN puts the magnetic metals Cr, Fe and Co too low in energy beside many of their compounds, so one that has been made can seem unstable, most of all where that element is among its competing phases.", "r²SCAN can give a metal moments that are too large, or that the real one lacks, and can choose the wrong order."], "values": {"mean_charges_e": {"Fe": 0.4, "Ni": -0.24, "Pd": -0.73}, "charges_of_unlike_sites_e": {"Fe1": 0.47, "Fe2": 0.37}, "mean_basin_volumes_Å3": {"Fe": 10.9, "Ni": 11.8, "Pd": 15.9}}, "structure": {"cell": {"a": 3.652, "b": 10.821, "c": 3.652}, "sites": [["Fe", "2a", 0, 0, 0], ["Fe", "4i", 0, 0.3276, 0], ["Ni", "4j", 0, 0.1703, 0.5], ["Pd", "2c", 0.5, 0, 0.5]], "relaxed_in": "r²SCAN", "starting_structure": "a calculated one from the Alexandria database"}, "ground_state": {"method": "r²SCAN", "program": "our DFT code", "energy_above_hull_meV_per_atom": 25, "magnetic_order": "ferromagnetic"}, "run_times": {"this_property": ["Our DFT code, r²SCAN single point with Bader charges (6 atoms, 1,200 k-points, spin-polarised): 1.8 min on 4 vCPUs (AMD EPYC)."]}}